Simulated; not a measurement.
{"formula": "Pu5Si3", "space_group": "I4/mcm", "property": "magnetic ground state among collinear orders", "method": {"name": "r²SCAN", "program": "dft", "known_error": "On compounds of Ce, Yb and the actinides in our tests, it told rightly whether a magnet has a net moment or is an antiferromagnet in 29 of 41, and gave moments to 30 of 43 that have no magnetic order."}, "notes": ["The moments are spins alone, and a site's is that within a sphere whose radius is about 0.4 of its atom's shortest bond.", "A label such as Pu1 counts that element's sites, in the structure's order.", "The values with spin–orbit coupling rest on a further run, with no atom moved and the spins started along c. All the others leave it out.", "The polarisation is averaged over about 0.1 eV.", "A partly filled 5f shell has several states in r²SCAN, and a calculation can end in one that is up to 0.1 eV per atom above the lowest, with another gap and another ranking of the magnetic orders. In our tests, r²SCAN's volumes for metals with moments on plutonium ran from 6% too small to 10% too large.", "The moments on plutonium are the spins alone, without the orbital moment, which opposes the spin and is usually as large or larger. The real moments on plutonium, and their order, may be quite different, and in many such metals they vanish. With five 5f electrons plutonium's real moment is about 1 μB at most, and with six it is zero, so a larger spin here doesn't mean a larger real moment.", "The fillings of the 5f orbitals in these states weren't compared, so some of the difference between them may not be a coupling of the spins.", "DFT can miss strong correlation in the 5f bands of plutonium, so the real states at the Fermi level may be quite different.", "r²SCAN can give a metal moments that are too large, or that the real one lacks, and can choose the wrong order."], "caution": "Some of these results are doubtful; see the notes after them.", "structure": {"cell": {"a": 11.579, "c": 5.569}, "sites": [["Pu", "4b", 0, 0.5, 0.25], ["Pu", "16k", 0.0851, 0.2147, 0], ["Si", "4a", 0, 0, 0.25], ["Si", "8h", 0.1587, 0.6587, 0]], "relaxed_in": "r²SCAN", "starting_structure": "a measured one from the Crystallography Open Database"}, "values": {"magnetic_order": "ferromagnetic", "kind_of_order_is_decided_in_this_method": true, "net_moment_μB_per_formula_unit": 28.9, "magnetisation_T": 1.8, "site_moments_μB": {"Pu1": 5.03, "Pu2": 5.12, "Si1": -0.15, "Si2": -0.26}, "spin_polarisation_at_fermi_level_percent": 96, "with_spin_orbit": {"sizes_of_spin_moments_μB": {"Pu": {"from": 4.81, "to": 4.93}, "Si": {"from": 0.12, "to": 0.23}}, "net_spin_moment_μB_per_formula_unit": 28.14}, "without_it_on_the_same_k_points": {"sizes_of_spin_moments_μB": {"Pu": 5.11, "Si": {"from": 0.13, "to": 0.26}}, "net_spin_moment_μB_per_formula_unit": 28.99}, "list_of_orders": [{"order": "parallel spins", "energy_meV_per_magnetic_atom": 0}, {"order": "spins opposed in none of the Pu1–Pu1 pairs at 2.78 Å, none of the Pu2–Pu2 pairs at 3.41 Å, half at 3.50 Å and none of the Pu1–Pu2 pairs at 3.72 Å", "energy_meV_per_magnetic_atom": 60}, {"order": "spins opposed in none of the Pu1–Pu1 pairs at 2.78 Å, none of the Pu2–Pu2 pairs at 3.41 Å, all at 3.50 Å and none of the Pu1–Pu2 pairs at 3.72 Å", "energy_meV_per_magnetic_atom": 103}, {"order": "spins opposed in all of the Pu1–Pu1 pairs at 2.78 Å, none of the Pu2–Pu2 pairs at 3.41 Å, none at 3.50 Å and half of the Pu1–Pu2 pairs at 3.72 Å", "energy_meV_per_magnetic_atom": 148}]}, "ground_state": {"method": "r²SCAN", "program": "dft", "energy_above_hull_meV_per_atom": 0}, "notes_on_the_results": {"notes": ["By their coarse meshes of k-points, the list's energies can be several meV off.", "Its volume ends 5% larger than in the measured structure from which it began, which is beyond the usual error.", "Learned potentials relaxed some other structures of this formula and put them higher, and DFT didn't calculate them, so one may still be lower.", "This is the lowest state found from 13 collinear starts. The list's distances and energies, per Pu, are from rougher runs with fewer k-points, on the structure relaxed from parallel spins. With the two compared states relaxed and with the full k-points, the best other state lies 50 meV per Pu higher. The list leaves out further states, from +108 up.", "Spin–orbit coupling takes the ground state's density of states at the Fermi level from 1.06 to 1.65 per eV per atom. So large a change may come from a sharp peak, and is then unreliable."]}}